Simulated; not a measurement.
{"formula": "ThMg2", "space_group": "Fd-3m", "property": "orbital make-up of the electronic states", "method": {"name": "r²SCAN, with Löwdin's projections of the states", "program": "our DFT code", "known_error": "In our tests on 61 crystals, our DFT code and VASP agreed within 0.05 eV on a centre and 1 point on a share nine times in ten, but another choice of orbitals often changes a share by 10 to 60% of itself, and typically moves a centre by 0.1 eV, or by 0.3 for an early metal's d and 0.7 for a metal's p."}, "notes": ["Our DFT code projects the states on free atoms' orbitals, made orthogonal by Löwdin's method, and our own script averages over energy, so counts and shares are approximate.", "A shell's centre is the mean energy of the middle 80% of its filled states, over all its element's atoms, and its marks are the means around their 10% and 90% points. Its count includes its share of the bonds, so a formally empty shell has one too.", "Energies are from the Fermi level, and states are counted down to −12 eV, or −17 for Th 6d. A shell may have gaps between its marks, so its centre is a mean and needn't be a level. Weight in a distant band can pull a mark far out, and the centre too.", "Densities of states are of both spins, and are converged to about 5%, except beside narrow peaks and in dips. Those at the Fermi level are averaged over about 0.1 eV, so beside a steep edge they take in its tail.", "The rest of the states lies in shells that aren't named, such as most elements' outer s, or in no orbital, as between the atoms. Most metals' empty p shells aren't projected on, so their neighbours' counts and shares take in part of that weight.", "The d shell of Th is wide enough to take in part of the neighbours' states, so its weight in the filled states and at the Fermi level can be too high.", "The f shell of Th is empty in the free atom, so its count is mixed in from other states, and its weight in the filled states and at the Fermi level depends much on the projection.", "These states are calculated without spin–orbit coupling, which would split Th 5f and Th 6d."], "values": {"filled_shells": {"Th 6d": {"electrons_per_atom": 3.8, "centre_eV": -1.3, "lower_mark_eV": -3.3, "upper_mark_eV": -0.2}, "Th 5f": {"electrons_per_atom": 0.3, "centre_eV": -0.72, "lower_mark_eV": -2.0, "upper_mark_eV": -0.1}}, "states_at_the_fermi_level_per_eV_per_atom": 0.84, "mean_states_per_eV_per_atom_in_ranges_from_the_fermi_level": {"−1.5 to 0 eV": 0.86, "−0.3 to 0 eV": 0.95, "0 to 0.3 eV": 0.7, "0 to 1.5 eV": 1.13}, "shares_at_the_fermi_level_percent": {"Th 6d": 61, "Th 5f": 11, "the rest": 28}, "states_at_the_fermi_level_per_eV_per_atom_of_its_element": {"Th 6d": 1.53, "Th 5f": 0.28}}, "structure": {"origin_choice": 2, "cell": {"a": 8.556}, "sites": [["Th", "8a", 0.125, 0.125, 0.125], ["Mg", "16d", 0.5, 0.5, 0.5]], "relaxed_in": "r²SCAN", "starting_structure": "a measured one from the Crystallography Open Database"}, "ground_state": {"method": "r²SCAN", "program": "our DFT code", "energy_above_hull_meV_per_atom": 4, "magnetic_order": "none"}, "notes_on_the_results": {"notes": ["Within 1.5 eV of the Fermi level the density of states, per eV and atom and averaged over about 0.1 eV, is highest (2.14) at the upper end of that range. Within 1.5 eV of the Fermi level it is lowest (0.54) at −1.05 eV."]}, "run_times": {"this_property": ["Our DFT code, r²SCAN single point with density of states (6 atoms, 7×7×7 k-mesh, 13×13×13 k-mesh for the density of states): 16 s on 4 vCPUs (AMD EPYC)."]}}